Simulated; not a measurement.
{"formula": "Ge", "space_group": "Pbcm", "property": "effective masses", "method": {"name": "r²SCAN without spin–orbit coupling or phonons, as the bare bands' conductivity masses, averaged over each edge's carriers at 300 K", "program": "The DFT code and BoltzTraP2 26.3.1", "known_error": "In our tests against HSE06 with spin–orbit coupling, r²SCAN's mean masses were 8% off for the electrons of 12 semiconductors and 13% off for the holes of nine, which were mostly too light."}, "notes": ["A carrier's mass is the harmonic mean over directions.", "The distance to the next band is the least at one k-point, among the states within 0.1 eV of the edge."], "caution": "The crystal's structure or ground state is in some doubt; see the notes after the results.", "structure": {"cell": {"a": 8.199, "b": 11.79, "c": 7.788}, "sites": [["Ge", "4c", 0.1542, 0.25, 0], ["Ge", "4d", 0.3314, 0.2211, 0.25], ["Ge", "4d", 0.4346, 0.5836, 0.25], ["Ge", "4d", 0.4843, 0.8869, 0.25], ["Ge", "8e", 0.0249, 0.5872, 0.5852], ["Ge", "8e", 0.3011, 0.6472, 0.5116]], "relaxed_in": "r²SCAN", "starting_structure": "a calculated one from the Open Quantum Materials Database"}, "values": {"electron_mass_mₑ": 0.2, "electron_masses_by_direction_mₑ": {"along b": 0.13, "along a": 0.2, "along c": 0.41}, "electron_density_of_states_mass_mₑ": 0.22, "effective_density_of_conduction_states_at_300_K_per_cm3": 2.7e+18, "conduction_bottom_at": "Γ", "distance_to_the_next_conduction_band_eV": 0.66, "hole_mass_mₑ": 0.31, "hole_masses_by_direction_mₑ": {"along c": 0.12, "along b": 0.67, "along a": 6.3}, "hole_density_of_states_mass_mₑ": 0.75, "effective_density_of_valence_states_at_300_K_per_cm3": 1.6e+19, "valence_top_at": "Γ", "distance_to_the_next_valence_band_eV": 0.17}, "measured": ["Measured on Ge (Fd-3m): electron mass 0.082 m_e (light electrons (smaller of two masses)).", "Measured on Ge (Fd-3m): electron mass 1.64 m_e (heavy electrons (larger of two masses)).", "Measured on Ge (Fd-3m): electron mass 0.08 m_e (smallest effective mass).", "Measured on Ge (Fd-3m): electron mass 0.081 mₑ (transverse).", "Measured on Ge (Fd-3m): hole mass 0.37 m_e (averaged mass).", "Measured on Ge (Fd-3m): hole mass 0.28 m_e (298 K).", "Measured on Ge (phase not stated): hole mass 0.34 m_e (20 to 300 K, average hole mass from electrical measurements).", "Measured on Ge (Fd-3m): hole mass 0.3 m_e (298 K)."], "ground_state": {"method": "r²SCAN", "program": "dft", "energy_above_hull_meV_per_atom": 67, "magnetic_order": "none"}, "notes_on_the_results": {"notes": ["The remaining notes are on the crystal's structure and ground state.", "Another structure of this formula, a measured one (COD 9011999) in space group Fd-3m, lies 66 meV per atom below the crystal.", "At its size, the gap in r²SCAN is typically 20 to 40% too narrow, by our tests, and can be under half the real one."]}, "run_times": {"this_property": ["r²SCAN single point with band energies, 7 runs (32 atoms, 36 k-points): from 10 s (bands at 1 k-point) to 1.9 min (bands at 257 k-points) on 16 vCPUs, summing to 8.0 min.", "BoltzTraP2, band interpolation and Boltzmann transport (32 atoms, 5 bands, 588 irreducible k-points): 5 s on 4 vCPUs (AMD EPYC).", "Together these used 2.1 vCPU-hours."]}}